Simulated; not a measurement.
{"material": "amorphous Si₃₉B₃₂N₂₉ at 2.064 g/cm³", "family": "covalent amorphous films", "design": {"base": "B", "second": "Si", "second_percent": 39, "third": "N", "third_percent": 29, "fourth": null, "fourth_percent": 0, "packing": 76}, "nominal_atomic_percent": {"B": 32.0, "N": 29.0, "Si": 39.0}, "method": "One cell of this glass, which learned potentials quenched from the melt and DFT then relaxed. One cell's values scatter about the glass's. Springs hindered gas molecules from forming while it was hot, and where there is Si they also hinder any O from bonding to C or H. The density is an input. So fast a quench leaves far more dangling bonds than a real film has, and the composition may really crystallise or unmix. VASP then calculated the cells in r²SCAN+rVV10 at one k-point, without spin. A cell counts as relaxed if no force is over 0.15 eV/Å. A learned potential proposes how the ions follow a strain or a field, and directions in which it slides are pinned. That can leave one cell's modulus a fifth too high. The moduli are Voigt's averages, an upper bound. Neighbours are counted within 0.4 Å of the sum of their covalent radii but not across four-membered rings, and their means are over the atoms other than hydrogen. The mean bond length averages each kind of bond's median, and leaves out bonds to hydrogen. The formation energy is from the elements' crystals and molecules, whose runs had their own cutoff and k-meshes, with no correction. The electrons' responses are plain r²SCAN's. The spectrum is of independent electrons on a finer mesh, with the empty bands raised by HSE06's shift. The index is at 633 nm, from ε∞ in a finite field, with that spectrum's dispersion. A defect's absorption can pull a cell's index below √ε∞.", "check_against_measurements": {"summary": "Against measurements on deposited films, at their measured densities, this method's mean error, and its root-mean-square error in a change, were: Young's modulus 15% high and 31% (9 cases, and 4 with no value); index 31% high and 76% (10 cases, and 7 with no value); dielectric constant κ 4% low and 23% (13 cases, and 1 with no value). Over amorphous materials of all sorts, they were 1% high and 2% for 50 bond lengths, and 1% high and 13% for 53 coordination numbers. The index did no better than predicting no change. No formation energy or thermal conductivity was compared.", "properties": {"Young's modulus": {"bar": "missed, with an error in a change of 31%, against a bar of 22% and 143% for predicting no change", "least_change_taken_as_resolved": "37%"}, "dielectric constant κ": {"bar": "missed, with an error in a change of 23%, against a bar of 15% and 40% for predicting no change", "least_change_taken_as_resolved": "27%"}, "mean bond length": {"bar": "missed, with an error in a change of 2.7% among films, against a bar of 2% and 22% for predicting no change", "least_change_taken_as_resolved": "4%"}, "mean coordination number": {"bar": "missed, with an error in a change of 13% (15% among films), against a bar of 10% and 69% for predicting no change", "least_change_taken_as_resolved": "17%"}}, "failed": {"refractive index": "an error in a change of 76%, against a bar of 3.5% and 18% for predicting no change"}}, "caution": "Some of these results are doubtful; see the notes after them.", "atoms_in_the_cell": {"B": 31, "N": 29, "Si": 38}, "density_g_per_cm3": 2.064, "youngs_modulus_gpa": 121.303, "mean_coordination": 3.49, "mean_bond_length_angstrom": 1.864, "formation_energy_ev_per_atom": -0.364, "pressure_gpa": -2.65, "bulk_modulus_gpa": 74.032, "shear_modulus_gpa": 49.434, "hse06_gap_between_levels_at_gamma_ev": 0.908, "failures": ["It gave no response to a field. Its ε∞ was very uneven or far too large, as a level in the gap can make it, and is left out."], "structure_from_the_learned_potential": {"cubic_cell_side_angstrom": 11.332, "positions_angstrom": {"B": [[7.318, 1.413, 6.447], [3.571, 10.515, 4.245], [4.435, 9.676, 1.988], [3.496, 10.754, 11.268], [10.617, 11.324, 11.201], [10.08, 1.018, 7.937], [1.489, 5.081, 2.019], [6.737, 8.392, 3.69], [8.858, 1.251, 5.712], [0.004, 0.208, 6.792], [2.454, 11.299, 2.167], [11.27, 0.856, 2.069], [9.478, 7.816, 8.704], [9.517, 9.118, 10.85], [0.977, 1.513, 6.222], [10.516, 1.78, 6.467], [4.765, 10.384, 9.113], [5.357, 9.014, 11.067], [10.42, 2.005, 3.636], [6.541, 8.246, 1.907], [5.965, 8.332, 8.662], [7.464, 10.697, 5.273], [9.92, 8.191, 3.721], [1.416, 0.808, 0.045], [11.199, 3.311, 6.123], [5.31, 9.851, 4.523], [9.819, 2.626, 5.073], [10.144, 9.873, 1.84], [0.413, 5.058, 3.24], [8.866, 7.795, 1.591], [11.156, 4.844, 7.159]], "N": [[9.997, 8.926, 7.928], [5.437, 8.933, 1.21], [5.486, 9.568, 8.171], [9.943, 7.873, 5.121], [4.516, 10.056, 10.492], [8.919, 8.078, 10.016], [6.738, 9.666, 4.522], [6.681, 0.134, 6.318], [4.355, 0.216, 8.373], [11.186, 10.281, 5.92], [10.505, 11.135, 1.293], [10.07, 10.331, 10.284], [9.59, 8.883, 0.942], [2.121, 2.751, 3.821], [2.563, 11.315, 3.647], [3.416, 10.52, 1.365], [9.41, 7.19, 2.78], [6.096, 8.16, 10.129], [2.587, 0.341, 10.622], [0.126, 1.103, 10.723], [7.518, 7.541, 1.085], [10.239, 9.525, 3.258], [11.259, 0.714, 3.656], [8.79, 11.255, 5.027], [4.409, 9.641, 3.419], [7.667, 3.124, 1.712], [1.412, 0.748, 1.497], [10.417, 2.244, 2.247], [4.376, 10.436, 5.506]], "Si": [[10.025, 10.554, 8.567], [10.359, 10.741, 4.466], [1.563, 1.215, 4.381], [6.516, 4.165, 0.897], [7.723, 5.012, 10.358], [4.623, 2.706, 1.116], [9.514, 5.897, 7.786], [10.856, 8.628, 6.418], [4.298, 3.581, 7.694], [7.382, 4.925, 8.05], [3.2, 1.208, 9.223], [0.673, 5.403, 0.196], [6.407, 3.19, 6.802], [6.437, 4.423, 4.696], [2.727, 3.534, 2.395], [10.818, 2.176, 9.505], [9.398, 3.479, 1.607], [2.223, 7.061, 10.818], [8.765, 4.294, 4.748], [2.321, 6.645, 8.565], [4.119, 3.196, 10.085], [6.719, 6.809, 5.045], [6.582, 2.266, 2.792], [2.252, 2.343, 7.517], [3.082, 6.064, 2.906], [9.836, 5.477, 3.05], [2.593, 5.833, 5.248], [5.168, 10.832, 6.972], [2.36, 4.735, 10.083], [9.936, 4.151, 10.804], [0.858, 3.839, 8.526], [4.002, 5.84, 7.171], [8.955, 6.512, 5.643], [5.092, 4.76, 2.708], [6.14, 6.791, 7.338], [7.502, 7.303, 10.703], [1.189, 3.989, 4.74], [0.879, 6.626, 6.72]]}}, "structure_relaxed_by_dft": {"cubic_cell_side_angstrom": 11.332, "positions_angstrom": {"B": [[7.299, 1.416, 6.406], [3.589, 10.514, 4.27], [4.449, 9.655, 2.012], [3.542, 10.767, 11.305], [10.615, 11.305, 11.214], [10.185, 0.965, 7.966], [1.432, 5.095, 1.981], [6.746, 8.398, 3.7], [8.841, 1.274, 5.644], [11.276, 0.225, 6.756], [2.474, 11.285, 2.189], [11.298, 0.84, 2.063], [9.472, 7.781, 8.698], [9.518, 9.082, 10.862], [0.937, 1.681, 6.168], [10.507, 1.817, 6.48], [4.818, 10.402, 9.158], [5.382, 9.013, 11.094], [10.44, 1.995, 3.628], [6.559, 8.243, 1.925], [5.981, 8.328, 8.679], [7.471, 10.679, 5.274], [9.925, 8.197, 3.724], [1.455, 0.793, 0.07], [11.178, 3.3, 6.08], [5.318, 9.828, 4.55], [9.803, 2.628, 5.033], [10.172, 9.849, 1.834], [0.423, 5.027, 3.27], [8.898, 7.775, 1.593], [11.148, 4.822, 7.148]], "N": [[9.996, 8.92, 7.937], [5.442, 8.904, 1.233], [5.513, 9.569, 8.194], [9.89, 7.917, 5.138], [4.576, 10.085, 10.533], [8.936, 8.027, 10.02], [6.753, 9.639, 4.546], [6.698, 0.119, 6.331], [4.4, 0.236, 8.411], [11.203, 10.308, 5.937], [10.521, 11.12, 1.299], [10.021, 10.322, 10.306], [9.625, 8.849, 0.946], [2.161, 2.763, 3.805], [2.575, 11.311, 3.673], [3.441, 10.514, 1.395], [9.45, 7.175, 2.789], [6.111, 8.156, 10.145], [2.63, 0.35, 10.644], [0.163, 1.059, 10.722], [7.546, 7.541, 1.105], [10.26, 9.515, 3.256], [11.282, 0.709, 3.663], [8.799, 11.262, 5.007], [4.416, 9.618, 3.448], [7.656, 3.038, 1.68], [1.433, 0.726, 1.514], [10.449, 2.236, 2.236], [4.383, 10.433, 5.531]], "Si": [[9.925, 10.533, 8.607], [10.367, 10.744, 4.451], [1.584, 1.238, 4.362], [6.551, 4.191, 0.94], [7.701, 4.986, 10.349], [4.584, 2.715, 1.103], [9.48, 5.844, 7.721], [10.864, 8.626, 6.429], [4.282, 3.615, 7.703], [7.35, 4.893, 8.046], [3.237, 1.228, 9.25], [0.615, 5.527, 0.184], [6.357, 3.194, 6.728], [6.366, 4.416, 4.62], [2.709, 3.573, 2.37], [10.89, 2.152, 9.506], [9.373, 3.413, 1.608], [2.216, 7.12, 10.827], [8.669, 4.21, 4.642], [2.331, 6.723, 8.542], [4.052, 3.258, 10.104], [6.644, 6.788, 5.033], [6.504, 2.045, 2.58], [2.213, 2.35, 7.572], [3.047, 6.105, 2.883], [9.853, 5.481, 3.085], [2.607, 5.865, 5.256], [5.183, 10.835, 6.999], [2.331, 4.844, 10.083], [9.933, 4.207, 10.847], [0.85, 3.908, 8.575], [4.0, 5.881, 7.173], [8.886, 6.539, 5.58], [5.02, 4.811, 2.63], [6.142, 6.788, 7.347], [7.498, 7.273, 10.713], [1.258, 4.002, 4.776], [0.879, 6.621, 6.722]]}}, "notes_on_the_results": {"known_limit": "A later test found that the cells of amorphous Si₃₉B₃₂N₂₉ at 2.064 g/cm³ (a packing of 76) have partly unmixed. On average, Si is 66% of the atoms in a cell's richer half and 18% in the other, where a random mix would give about 47% and 31%. The means over the cells may therefore depend on their size, and needn't be a uniform film's. "}, "run_times": ["melt and quenches on learned NEPs in LAMMPS, and an anneal on PET-MAD-S 1.6, 6 runs (98 to 102 atoms): 3,045 to 7,547 s each on 4 vCPUs (AMD EPYC, Intel Xeon).", "r²SCAN+rVV10 relaxation in VASP, 4 runs (98 to 102 atoms): 478 to 817 s each on 16 vCPUs (AMD EPYC, Intel Xeon).", "r²SCAN response to a field in VASP, 2 runs (98 atoms): 759 to 1,414 s each on 16 vCPUs (AMD EPYC, Intel Xeon).", "r²SCAN response to a field in VASP (again, by damped steps, as the Born charges had missed their sum rule) (98 atoms): 3,736 s on 16 vCPUs (Intel Xeon).", "r²SCAN+rVV10 force constants in VASP (98 atoms): 773 s on 16 vCPUs (AMD EPYC).", "r²SCAN+rVV10 elastic constants in VASP, 4 runs (98 to 102 atoms): 794 to 1,336 s each on 16 vCPUs (AMD EPYC, Intel Xeon).", "HSE06 levels in VASP, 3 runs (98 to 102 atoms): 139 to 379 s each on 16 vCPUs (AMD EPYC, Intel Xeon).", "r²SCAN optical spectrum in VASP, 3 runs (98 to 102 atoms): 534 to 860 s each on 16 vCPUs (AMD EPYC).", "r²SCAN response to a field in VASP (again, by damped steps, as the Born charges had missed their sum rule), with no result: 7,665 s on 16 vCPUs (AMD EPYC).", "r²SCAN response to a field in VASP, with no result: 4,069 s on 16 vCPUs (Intel Xeon)."]}